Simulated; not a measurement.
{"formula": "SrRhSn4", "space_group": "Cmcm", "property": "Mössbauer parameters", "of": {"nucleus": "119Sn"}, "method": {"name": "r²SCAN", "program": "dft", "known_error": "In our tests its isomer shifts missed 27 measured ones by 0.12 mm/s on average, and its splittings were typically a quarter off, and too large for tin(II)."}, "notes": ["The parameters are for atoms at rest. Velocities are for the γ ray of 23.87 keV. The splitting has the sign of eQVzz, for the excited level's tabulated quadrupole moment Q of −132 mb (Stone, IAEA, INDC(NDS)-0833, 2021). A site's number counts its element's sites in the structure's order.", "The isomer shift is against CaSnO₃ or SnO₂, from the density at the nucleus by a straight line that is fitted to the measured shifts of 27 sites. How well it ranks similar crystals hasn't been tested.", "Spin–orbit coupling is left out, which can move the gradients at and beside Sn. In our tests it moved some heavy elements' by next to nothing, and Bi's in Bi₂Se₃ by over half."], "values": {"sites": {"Sn1": {"isomer_shift_mm_per_s": 2.51, "quadrupole_splitting_mm_per_s": -0.76, "Vzz_1e21_V_per_m2": 9.15, "asymmetry": 0.17, "Vzz_axis": "at 47° to its shortest bond (to Sn)"}, "Sn2": {"isomer_shift_mm_per_s": 2.42, "quadrupole_splitting_mm_per_s": 1.69, "Vzz_1e21_V_per_m2": -20.2, "asymmetry": 0.22, "Vzz_axis": "along b (towards a neighbouring Rh)"}, "Sn3": {"isomer_shift_mm_per_s": 2.1, "quadrupole_splitting_mm_per_s": -1.09, "Vzz_1e21_V_per_m2": 13.1, "asymmetry": 0.0, "Vzz_axis": "along b"}}, "mean_isomer_shift_mm_per_s": 2.28}, "structure": {"cell": {"a": 4.544, "b": 17.831, "c": 7.402}, "sites": [["Sr", "4c", 0, 0.3803, 0.25], ["Rh", "4c", 0, 0.7127, 0.25], ["Sn", "4a", 0, 0, 0], ["Sn", "4c", 0, 0.5668, 0.25], ["Sn", "8f", 0, 0.1904, 0.0407]], "relaxed_in": "r²SCAN", "starting_structure": "a calculated one from the Alexandria database"}, "ground_state": {"method": "r²SCAN", "program": "dft", "energy_above_hull_meV_per_atom": 35, "magnetic_order": "none"}, "notes_on_the_results": {"notes": ["By Löwdin's projections, Sn1's valence shell holds 1.52 s and 2.52 p electrons, of which the p orbital along the axis of Vzz holds 0.76 electrons, and the two across it 0.88 each on average; Sn2's valence shell holds 1.49 s and 2.45 p electrons, of which the p orbital along the axis of Vzz holds 0.93 electrons, and the two across it 0.76 each on average; Sn3's valence shell holds 1.41 s and 2.58 p electrons, of which the p orbital along the axis of Vzz holds 0.77 electrons, and the two across it 0.90 each on average. These counts move charge from anions to cations, so they compare only between sites with like neighbours, and to about 0.03 electron. In our tests an imbalance of under 0.2 electron followed the gradient poorly. In a few test crystals an s electron was worth about +3.6 mm/s of shift, and a p electron −0.4."]}, "run_times": {"this_property": ["r²SCAN single point with electric field gradients, 2 runs (12 atoms): 13 s (360 k-points) and 19 s (756 k-points) on 16 vCPUs (AMD EPYC).", "r²SCAN single point (12 atoms, 360 k-points): 17 s on 16 vCPUs (AMD EPYC).", "Together these used 13 vCPU-minutes."]}}